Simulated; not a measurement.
{"material": "amorphous C₅₃Si₄₇ at 2.563 g/cm³", "family": "covalent amorphous films", "design": {"base": "Si", "second": "C", "second_percent": 53, "third": null, "third_percent": 0, "fourth": null, "fourth_percent": 0, "packing": 98}, "nominal_atomic_percent": {"C": 53.0, "Si": 47.0}, "method": "One cell of this glass, which learned potentials quenched from the melt and DFT then relaxed. One cell's values scatter about the glass's. Springs hindered gas molecules from forming while it was hot, and where there is Si they also hinder any O from bonding to C or H. The density is an input. So fast a quench leaves far more dangling bonds than a real film has, and the composition may really crystallise or unmix. VASP then calculated the cells in r²SCAN+rVV10 at one k-point, without spin. A cell counts as relaxed if no force is over 0.15 eV/Å. A learned potential proposes how the ions follow a strain or a field, and directions in which it slides are pinned. That can leave one cell's modulus a fifth too high. The moduli are Voigt's averages, an upper bound. Neighbours are counted within 0.4 Å of the sum of their covalent radii but not across four-membered rings, and their means are over the atoms other than hydrogen. The mean bond length averages each kind of bond's median, and leaves out bonds to hydrogen. The formation energy is from the elements' crystals and molecules, whose runs had their own cutoff and k-meshes, with no correction. The electrons' responses are plain r²SCAN's. The spectrum is of independent electrons on a finer mesh, with the empty bands raised by HSE06's shift. The index is at 633 nm, from ε∞ in a finite field, with that spectrum's dispersion. A defect's absorption can pull a cell's index below √ε∞.", "check_against_measurements": {"summary": "Against measurements on deposited films, at their measured densities, this method's mean error, and its root-mean-square error in a change, were: Young's modulus 15% high and 31% (9 cases, and 4 with no value); index 31% high and 76% (10 cases, and 7 with no value); dielectric constant κ 4% low and 23% (13 cases, and 1 with no value). Over amorphous materials of all sorts, they were 1% high and 2% for 50 bond lengths, and 1% high and 13% for 53 coordination numbers. The index did no better than predicting no change. No formation energy or thermal conductivity was compared.", "properties": {"Young's modulus": {"bar": "missed, with an error in a change of 31%, against a bar of 22% and 143% for predicting no change", "least_change_taken_as_resolved": "37%"}, "dielectric constant κ": {"bar": "missed, with an error in a change of 23%, against a bar of 15% and 40% for predicting no change", "least_change_taken_as_resolved": "27%"}, "mean bond length": {"bar": "missed, with an error in a change of 2.7% among films, against a bar of 2% and 22% for predicting no change", "least_change_taken_as_resolved": "4%"}, "mean coordination number": {"bar": "missed, with an error in a change of 13% (15% among films), against a bar of 10% and 69% for predicting no change", "least_change_taken_as_resolved": "17%"}}, "failed": {"refractive index": "an error in a change of 76%, against a bar of 3.5% and 18% for predicting no change"}}, "atoms_in_the_cell": {"C": 53, "Si": 47}, "density_g_per_cm3": 2.563, "youngs_modulus_gpa": 238.361, "mean_coordination": 3.84, "mean_bond_length_angstrom": 1.909, "formation_energy_ev_per_atom": 0.324, "pressure_gpa": -8.45, "bulk_modulus_gpa": 123.902, "shear_modulus_gpa": 101.055, "failures": [], "structure_from_the_learned_potential": {"cubic_cell_side_angstrom": 10.823, "positions_angstrom": {"C": [[3.517, 8.977, 2.587], [9.401, 5.902, 1.57], [6.689, 6.636, 6.993], [2.251, 5.1, 5.77], [10.724, 2.384, 3.874], [8.344, 0.617, 2.98], [1.424, 2.379, 4.246], [10.537, 10.069, 8.214], [3.891, 5.565, 3.084], [4.54, 2.022, 1.585], [3.253, 2.058, 6.555], [9.002, 3.418, 0.61], [7.409, 6.393, 5.618], [3.266, 10.366, 4.786], [1.67, 7.368, 8.474], [9.654, 7.721, 10.172], [0.461, 10.504, 4.325], [8.077, 7.278, 10.051], [10.056, 9.135, 2.088], [0.289, 4.852, 9.705], [9.72, 0.234, 0.174], [2.706, 10.626, 8.095], [1.279, 4.16, 1.389], [7.023, 9.907, 0.601], [1.365, 7.21, 2.083], [1.272, 7.605, 3.714], [7.037, 1.974, 10.314], [4.733, 9.517, 2.709], [3.885, 7.426, 5.741], [9.424, 8.308, 5.261], [9.582, 5.807, 7.69], [5.698, 1.936, 2.04], [0.766, 10.459, 5.726], [7.873, 3.584, 3.779], [1.316, 9.379, 10.678], [5.929, 1.221, 4.715], [6.326, 1.618, 7.278], [2.514, 2.549, 9.942], [6.68, 4.988, 1.24], [1.755, 0.95, 1.788], [6.879, 4.419, 8.83], [6.855, 7.459, 2.573], [4.01, 5.792, 8.176], [9.173, 2.401, 8.63], [6.354, 9.371, 5.473], [3.843, 7.527, 0.048], [5.111, 7.898, 0.214], [9.026, 0.539, 6.008], [10.198, 5.311, 4.809], [5.314, 4.285, 5.814], [0.692, 2.658, 7.308], [4.376, 0.231, 10.516], [5.551, 9.066, 8.435]], "Si": [[7.739, 6.544, 1.036], [5.11, 10.384, 4.404], [10.003, 9.772, 6.444], [8.93, 1.863, 10.447], [5.677, 5.758, 2.677], [7.512, 8.064, 4.612], [10.386, 7.468, 1.304], [5.561, 8.175, 6.775], [1.984, 0.542, 3.678], [0.495, 10.544, 1.038], [10.377, 4.621, 0.587], [8.648, 10.341, 1.576], [10.785, 6.571, 8.959], [6.693, 4.887, 4.666], [2.127, 5.49, 2.457], [10.337, 3.906, 8.262], [1.93, 4.207, 10.399], [2.478, 8.322, 1.092], [2.775, 6.487, 7.02], [7.271, 2.521, 8.489], [10.115, 1.286, 7.462], [5.971, 8.787, 1.617], [9.632, 3.765, 4.303], [10.108, 9.543, 9.902], [2.527, 0.204, 6.314], [6.581, 8.554, 9.908], [1.077, 5.781, 4.47], [2.36, 1.924, 8.253], [4.356, 10.326, 8.904], [9.286, 6.438, 5.88], [7.037, 3.843, 10.638], [7.85, 6.049, 8.467], [1.906, 3.171, 5.904], [3.937, 5.462, 4.954], [5.567, 5.144, 7.551], [7.08, 0.445, 6.072], [2.917, 8.483, 4.366], [9.688, 0.803, 4.201], [8.27, 4.339, 2.05], [1.512, 9.347, 8.781], [7.041, 1.817, 3.37], [5.102, 2.353, 6.093], [3.083, 6.409, 9.544], [3.17, 1.405, 0.407], [1.146, 2.634, 2.417], [6.031, 0.668, 0.251], [10.628, 8.793, 3.841]]}}, "structure_relaxed_by_dft": {"cubic_cell_side_angstrom": 10.823, "positions_angstrom": {"C": [[3.515, 8.97, 2.577], [9.393, 5.934, 1.596], [6.692, 6.643, 7.007], [2.238, 5.09, 5.762], [10.717, 2.333, 3.863], [8.335, 0.572, 3.019], [1.442, 2.361, 4.251], [10.507, 10.119, 8.224], [3.886, 5.514, 3.071], [4.58, 1.965, 1.56], [3.254, 2.065, 6.551], [8.967, 3.455, 0.594], [7.406, 6.373, 5.615], [3.272, 10.338, 4.783], [1.665, 7.477, 8.377], [9.673, 7.733, 10.176], [0.491, 10.503, 4.342], [8.089, 7.294, 10.055], [10.087, 9.171, 2.088], [0.346, 4.864, 9.707], [9.732, 0.266, 0.185], [2.7, 10.661, 8.082], [1.223, 4.121, 1.399], [7.049, 9.907, 0.607], [1.349, 7.212, 2.075], [1.265, 7.606, 3.703], [7.018, 1.981, 10.315], [4.732, 9.512, 2.704], [3.91, 7.412, 5.708], [9.43, 8.294, 5.283], [9.604, 5.793, 7.707], [5.736, 1.884, 2.033], [0.77, 10.475, 5.717], [7.859, 3.568, 3.776], [1.316, 9.383, 10.657], [5.923, 1.228, 4.734], [6.327, 1.59, 7.283], [2.464, 2.403, 9.953], [6.669, 5.01, 1.252], [1.774, 0.923, 1.797], [6.867, 4.424, 8.831], [6.905, 7.463, 2.634], [3.988, 5.833, 8.183], [9.172, 2.439, 8.637], [6.389, 9.375, 5.476], [3.866, 7.621, 0.032], [5.167, 7.92, 0.225], [9.021, 0.53, 6.043], [10.187, 5.286, 4.807], [5.308, 4.271, 5.843], [0.696, 2.635, 7.32], [4.389, 0.196, 10.524], [5.557, 9.104, 8.4]], "Si": [[7.731, 6.562, 1.051], [5.126, 10.377, 4.426], [9.974, 9.754, 6.457], [8.923, 1.883, 10.454], [5.675, 5.756, 2.703], [7.521, 8.033, 4.593], [10.392, 7.493, 1.301], [5.565, 8.17, 6.75], [2.006, 0.552, 3.674], [0.501, 10.537, 1.047], [10.337, 4.674, 0.597], [8.666, 10.351, 1.57], [10.819, 6.594, 8.957], [6.681, 4.88, 4.666], [2.124, 5.483, 2.447], [10.343, 3.92, 8.238], [1.695, 3.871, 10.456], [2.46, 8.331, 1.073], [2.757, 6.484, 6.938], [7.279, 2.549, 8.49], [10.094, 1.283, 7.511], [6.019, 8.767, 1.662], [9.62, 3.732, 4.323], [10.105, 9.56, 9.921], [2.568, 0.23, 6.297], [6.616, 8.597, 9.912], [1.066, 5.759, 4.441], [2.334, 1.861, 8.222], [4.359, 10.378, 8.884], [9.275, 6.409, 5.891], [7.052, 3.86, 10.651], [7.864, 6.05, 8.482], [1.886, 3.175, 5.904], [3.94, 5.424, 4.931], [5.576, 5.154, 7.555], [7.087, 0.387, 6.067], [2.933, 8.448, 4.339], [9.665, 0.769, 4.242], [8.252, 4.353, 2.067], [1.484, 9.417, 8.757], [7.05, 1.81, 3.391], [5.085, 2.355, 6.098], [3.24, 6.923, 9.289], [3.172, 1.325, 0.456], [1.119, 2.603, 2.443], [6.043, 0.648, 0.261], [10.606, 8.778, 3.844]]}}, "run_times": ["melt and quenches on learned NEPs in LAMMPS, and an anneal on PET-MAD-S 1.6, 6 runs (100 atoms): 4,568 to 5,388 s each on 4 vCPUs (AMD EPYC).", "r²SCAN+rVV10 relaxation in VASP, 6 runs (100 atoms): 405 to 756 s each on 16 vCPUs (AMD EPYC).", "a step, with no result, 4 runs: 46 to 3,781 s each on 16 vCPUs (AMD EPYC, Intel Xeon).", "r²SCAN+rVV10 elastic constants in VASP, 6 runs (100 atoms): 472 to 1,741 s each on 16 vCPUs (AMD EPYC, Intel Xeon).", "HSE06 levels in VASP, 4 runs (100 atoms): 75 to 651 s each on 16 vCPUs (AMD EPYC, Intel Xeon).", "r²SCAN optical spectrum in VASP, 4 runs (100 atoms): 345 to 485 s each on 16 vCPUs (AMD EPYC, Intel Xeon)."]}